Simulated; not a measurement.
{"formula": "MnSb2F8", "space_group": "C2/m", "property": "dielectric response", "method": {"name": "r²SCAN+U+rVV10 (U = 1.7 eV on Mn) finite displacements for the vibrations and the Born charges, by forces and Berry phases, and HSE06 perturbation theory for the electronic permittivity, at 0 K, in its magnetic order and averaged over that order's domains", "program": "dft", "known_error": "In our tests of this method on magnetic insulators in which HSE06 gave a value, most of them with a U, the electronic permittivity was typically 5% from the measured one (12 crystals, whose mean errors reached 10%), and the static one typically 7% (15, many measured at room temperature, whose mean errors reached 21%), but no tested crystal was made of layers or chains."}, "notes": ["The indices and the reflectance, at normal incidence, hold well below the gap and above the vibrations, and the polarisability is by Clausius and Mossotti's relation. A single permittivity is a mean over directions, and the single index and the reflectance follow from the mean electronic permittivity. The principal indices are listed lowest first, and the birefringence is their spread.", "Tensors have x along a and y in the plane of a and b, and a Born tensor is that of the atom at its site's listed position, with a row for each direction of the field. An element's sites are numbered in the structure's order.", "The listed frequencies are harmonic, at Γ and transverse, with each degenerate set given once. Stability away from Γ wasn't calculated.", "The values leave out spin–orbit coupling.", "The remaining notes are on the crystal's structure and ground state.", "In our tests on five chlorides and bromides, the gap in r²SCAN with a U was up to 1.5 eV too narrow. We have tested no fluoride, whose gap may be several eV too narrow.", "r²SCAN+U+rVV10 can choose the wrong magnetic order, or give one to a crystal that really has none."], "caution": "Some of these results are doubtful; see the notes after them.", "structure": {"cell": {"a": 9.373, "b": 7.026, "c": 5.111, "beta": 107.07}, "sites": [["Mn", "2a", 0, 0, 0], ["Sb", "4i", 0.3379, 0, 0.6839], ["F", "4i", 0.133, 0, 0.7199], ["F", "4i", 0.3907, 0, 0.0896], ["F", "8j", 0.1479, 0.2032, 0.2343]], "relaxed_in": "r²SCAN+U+rVV10 (U = 1.7 eV on Mn)", "starting_structure": "a calculated one from the Alexandria database"}, "values": {"static_permittivity": 12.7, "electronic_permittivity": 2.7, "ionic_permittivity": 9.99, "refractive_index": 1.64, "principal_refractive_indices": [1.59, 1.661, 1.675], "birefringence": 0.085, "reflectance_below_the_gap": 0.059, "electronic_polarisability_Å3_per_formula_unit": 13.9, "static_permittivity_tensor": [[10.6, 0, 4.06], [0, 18.7, 0], [4.06, 0, 8.73]], "electronic_permittivity_tensor": [[2.69, 0, 0.11], [0, 2.81, 0], [0.11, 0, 2.6]], "born_charges_e": [{"site": "Mn", "mean": 2.65, "tensor": [[2.79, 0, -0.11], [0, 2.76, 0], [0.29, 0, 2.39]]}, {"site": "Sb", "mean": 3.86, "tensor": [[3.41, 0, 0.59], [0, 4.54, 0], [0.42, 0, 3.62]]}, {"site": "F1", "mean": -1.2, "tensor": [[-2.28, 0, 0.49], [0, -0.59, 0], [0.23, 0, -0.74]]}, {"site": "F2", "mean": -1.24, "tensor": [[-1.13, 0, -0.53], [0, -0.53, 0], [-0.22, 0, -2.06]]}, {"site": "F3", "mean": -1.37, "tensor": [[-0.7, 0.02, -0.25], [-0.02, -2.4, -0.41], [-0.28, -0.15, -1.01]]}], "infrared_active_frequencies_cm-1": [87, 95, 113, 137, 179, 189, 231, 240, 269, 273, 274, 320, 419, 446, 522], "permittivity_that_each_adds": [1.09, 2.07, 2.68, 0.08, 0.65, 0.54, 0.31, 0.63, 0.21, 0.18, 0.0, 0.98, 0.04, 0.31, 0.22], "other_optical_frequencies_cm-1": [69, 106, 111, 117, 128, 169, 215, 233, 248, 262, 302, 339, 420, 470, 536], "highest_polar_longitudinal_frequency_cm-1": 596}, "ground_state": {"method": "r²SCAN+U+rVV10", "program": "dft", "energy_above_hull_meV_per_atom": 12, "magnetic_order": "antiferromagnetic"}, "notes_on_the_results": {"notes": ["Those differ slightly, which adds to the error of any difference between the runs, and can by itself fail a check.", "Perturbation theory here doesn't take r²SCAN with spin, so the electronic permittivity is HSE06's, on the same structure. The field's k-mesh was a little too coarse. So HSE06's response is corrected by half of the change that PBEsol+U shows from that mesh to a converged one, since HSE06's electronic permittivity changed by about that share in our tests. Uncorrected, the mean electronic permittivity is 2.69.", "Light that passes straight through the layers has indices of 1.637 and 1.675, which differ by 0.038.", "For a field straight across the layers the static permittivity is 8.73. Of the 9.99 that the ions add to the mean permittivity, 2.68 comes from the vibration at 113 cm⁻¹ (kinetic energy 59% F, 22% Mn and 19% Sb), 2.07 from that at 95 cm⁻¹ (87% F) and 1.09 from that at 87 cm⁻¹ (86% F and 14% Mn). The polar vibrations' mean frequency, weighted by what each adds and taken over inverse squares, is 123 cm⁻¹.", "The lowest optical vibration's kinetic energy is 94% F, and the highest one's 92% F.", "The structure's symmetry forbids piezoelectricity.", "For comparison, the crystal was relaxed again and calculated wholly in PBEsol, with a U of 3.9 eV on Mn, without dispersion forces. Its volume there is 3.5% larger. Its gap on the k-mesh is then 4.03 eV. That gives a mean electronic permittivity of 2.92 and a static one of 15.3, with the lowest vibration at 74 cm⁻¹. That relaxation, and any run in PBEsol with phonons or Berry phases, count in this record's times, but not in its values."]}, "run_times": {"this_property": ["r²SCAN+U+rVV10 finite-difference Γ-point phonons with their ground state (22 atoms, 32 k-points, spin-polarised): 9.0 min on 16 vCPUs (Intel Xeon).", "r²SCAN+U+rVV10 single point with Berry-phase polarisation, 34 runs (22 atoms, 40 k-points, spin-polarised): 12 to 41 s each on 16 vCPUs, summing to 15 min.", "HSE06 single point (22 atoms, 12 k-points, spin-polarised): 27 s on 16 vCPUs (Intel Xeon).", "HSE06 DFPT permittivity and Born charges with their ground state (22 atoms, 12 k-points, spin-polarised): 13 min on 32 vCPUs (Intel Xeon).", "PBEsol+U single point (22 atoms, 32 k-points, spin-polarised): 16 s on 4 vCPUs (Intel Xeon).", "PBEsol+U single point (22 atoms, 144 k-points, spin-polarised): 26 s on 16 vCPUs (Intel Xeon).", "PBEsol+U single point with band energies, 6 runs (22 atoms, 144 k-points, spin-polarised): from 21 s (bands at 45 k-points) to 64 s (bands at 130 k-points) on 16 vCPUs (Intel Xeon), summing to 3.9 min.", "PBEsol+U DFPT permittivity and Born charges with their ground state (22 atoms, 12 k-points, spin-polarised): 99 s on 16 vCPUs (Intel Xeon).", "PBEsol+U DFPT permittivity and Born charges with their ground state (22 atoms, 32 k-points, further k-points of its own for the field's response, spin-polarised): 44 s on 16 vCPUs (Intel Xeon).", "PBEsol+U relaxation, 2 runs (22 atoms, spin-polarised): 19 s (32 k-points, 10 steps) and 20 s (144 k-points, 2 steps) on 16 vCPUs (Intel Xeon).", "PBEsol+U DFPT Γ-point phonons, permittivity and Born charges with their ground state (22 atoms, 32 k-points, further k-points of its own for the field's response, spin-polarised): 2.2 min on 16 vCPUs (Intel Xeon).", "Together these used 16 vCPU-hours."]}}